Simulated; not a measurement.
{"formula": "La3MgGa2", "space_group": "P-3m1", "property": "orbital make-up of the electronic states", "method": {"name": "r²SCAN, with Löwdin's projections of the states", "program": "our DFT code", "known_error": "In our tests on 61 crystals, our DFT code and VASP agreed within 0.05 eV on a centre and 1 point on a share nine times in ten, but another choice of orbitals often changes a share by 10 to 60% of itself, and typically moves a centre by 0.1 eV, or by 0.3 for an early metal's d and 0.7 for a metal's p."}, "notes": ["Our DFT code projects the states on free atoms' orbitals, made orthogonal by Löwdin's method, and our own script averages over energy, so counts and shares are approximate.", "A shell's centre is the mean energy of the middle 80% of its filled states, over all its element's atoms, and its marks are the means around their 10% and 90% points. Its count includes its share of the bonds, so a formally empty shell has one too.", "Energies are from the Fermi level, and states are counted down to −12 eV, or −17 for La 5d, Ga 4s and Ga 4p. A shell may have gaps between its marks, so its centre is a mean and needn't be a level. Weight in a distant band can pull a mark far out, and the centre too.", "Densities of states are of both spins, and are converged to about 5%, except beside narrow peaks and in dips. Those at the Fermi level are averaged over about 0.1 eV, so beside a steep edge they take in its tail.", "The rest of the states lies in shells that aren't named, such as most elements' outer s, or in no orbital, as between the atoms. Most metals' empty p shells aren't projected on, so their neighbours' counts and shares take in part of that weight.", "The d shell of La is wide enough to take in part of the neighbours' states, so its weight in the filled states and at the Fermi level can be too high.", "The f shell of La is empty in the free atom, so its count is mixed in from other states, and its weight in the filled states and at the Fermi level depends much on the projection."], "structure": {"cell": {"a": 5.408, "c": 13.325}, "sites": [["La", "2c", 0, 0, 0.2362], ["La", "2d", "1/3", "2/3", 0.0676], ["La", "2d", "1/3", "2/3", 0.5796], ["Mg", "2d", "1/3", "2/3", 0.3247], ["Ga", "1a", 0, 0, 0], ["Ga", "1b", 0, 0, 0.5], ["Ga", "2d", "1/3", "2/3", 0.818]], "relaxed_in": "r²SCAN", "starting_structure": "a calculated one from the Alexandria database"}, "values": {"filled_shells": {"La 5d": {"electrons_per_atom": 2.3, "centre_eV": -1.53, "lower_mark_eV": -4.9, "upper_mark_eV": -0.2}, "La 4f": {"electrons_per_atom": 0.1, "centre_eV": -0.85, "lower_mark_eV": -2.9, "upper_mark_eV": -0.2}, "Ga 4s": {"electrons_per_atom": 1.2, "centre_eV": -5.78, "lower_mark_eV": -6.3, "upper_mark_eV": -4.4}, "Ga 4p": {"electrons_per_atom": 2.1, "centre_eV": -1.3, "lower_mark_eV": -2.8, "upper_mark_eV": -0.3}}, "states_at_the_fermi_level_per_eV_per_atom": 0.65, "mean_states_per_eV_per_atom_in_ranges_from_the_fermi_level": {"−1.5 to 0 eV": 0.87, "−0.3 to 0 eV": 0.85, "0 to 0.3 eV": 0.58, "0 to 1.5 eV": 1.0}, "shares_at_the_fermi_level_percent": {"La 5d": 66, "Ga 4p": 17, "La 4f": 7, "Ga 4s": 2, "the rest": 9}, "states_at_the_fermi_level_per_eV_per_atom_of_its_element": {"La 5d": 0.86, "La 4f": 0.087, "Ga 4s": 0.03, "Ga 4p": 0.33}}, "ground_state": {"method": "r²SCAN", "program": "our DFT code", "energy_above_hull_meV_per_atom": 61, "magnetic_order": "none"}, "notes_on_the_results": {"notes": ["Within 1.5 eV of the Fermi level the density of states, per eV and atom and averaged over about 0.1 eV, is highest (1.67) at +1.00 eV. Within 1.5 eV of the Fermi level it is lowest (0.45) at +0.45 eV."]}, "run_times": {"this_property": ["Our DFT code, r²SCAN single point with density of states (12 atoms, 192 k-points, 980-point k-mesh for the density of states): 30 s on 16 vCPUs (Intel Xeon)."]}}